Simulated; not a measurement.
{"formula": "C4H8BrNO2", "space_group": "P2_12_12_1", "property": "spin–orbit splittings at the band edges", "method": {"name": "r²SCAN with spin–orbit coupling", "program": "dft", "known_error": "In our tests on 11 semiconductors with no atom heavier than tellurium, r²SCAN's split-off energies were typically 5% under the measured ones (in Carrier and Wei, arXiv:cond-mat/0403409), while its gaps are usually too narrow, and its spin splittings have had only one test against measurement (Sakano et al., arXiv:1205.3005)."}, "notes": ["The bands, and so the gap, were made self-consistent with spin–orbit coupling, with no atom moved.", "Coordinates of k are in the reciprocal axes of the conventional cell.", "The remaining notes are on the crystal's structure and ground state.", "In a crystal of molecules, the gap in r²SCAN+rVV10 was typically 35 to 45% narrower than by G₀W₀ in our tests."], "structure": {"cell": {"a": 6.098, "b": 9.309, "c": 10.942}, "sites": [["C", "4a", 0.0913, 0.1541, 0.3819], ["C", "4a", 0.142, 0.8703, 0.7285], ["C", "4a", 0.1841, 0.2339, 0.2721], ["C", "4a", 0.2345, 0.016, 0.7637], ["H", "4a", -0.0127, 0.8558, 0.7773], ["H", "4a", 0.046, 0.4165, 0.9282], ["H", "4a", 0.0825, 0.6723, 0.1028], ["H", "4a", 0.0572, 0.2466, 0.2026], ["H", "4a", 0.0802, 0.7566, 0.5682], ["H", "4a", 0.1839, 0.1735, 0.4657], ["H", "4a", 0.2284, 0.9055, 0.5479], ["H", "4a", 0.2487, 0.3389, 0.2963], ["O", "4a", 0.1164, 0.0012, 0.3518], ["O", "4a", 0.1852, 0.1313, 0.7215], ["N", "4a", 0.0971, 0.8633, 0.596], ["Br", "4a", 0.0984, 0.5328, 0.4885]], "relaxed_in": "r²SCAN+rVV10", "starting_structure": "a measured one from the Crystallography Open Database"}, "values": {"r²SCAN_gap_without_the_coupling_eV": 4.88, "r²SCAN_gap_with_the_coupling_eV": 4.76, "valence_top_at": "near k = (0.42, 0, 0)", "conduction_bottom_at": "near k = (0.42, 0, 0)", "valence_spin_splitting_meV": 28, "valence_spin_splitting_coefficient_α_eV_Å": 0.17, "conduction_spin_splitting_meV": 0}, "ground_state": {"method": "r²SCAN+rVV10", "program": "dft", "energy_above_hull_meV_per_atom": 165, "magnetic_order": "none"}, "notes_on_the_results": {"notes": ["Without the coupling, neither edge is a threefold level that lies clear of the other bands, so no split-off energy is given.", "Spins at the valence edge: the band's two branches lie 28 meV apart. The edge lies 0.086 Å⁻¹ from the zone-boundary point k = (0.5, 0, 0), where time reversal makes them meet, and 8.4 meV higher than the band there. Near that point they part by 2αk, with a linear coefficient α of 0.17 eV Å along [1 0 0] and next to nothing across it. The spins keep mostly to one axis, along [1 0 0]. Their component along it makes up 100% of their squared length, with each direction of k weighted by its splitting squared. Rashba's pattern makes up 0% of the spins' squared length, with the same weights.", "Spins at the conduction edge: the band's two branches lie within 1 meV of each other. The edge lies 0.086 Å⁻¹ from the zone-boundary point k = (0.5, 0, 0), where time reversal makes them meet, and 6.3 meV lower than the band there. That is more than the splitting, so the edge has been moved by something else, and no linear coefficient describes it."]}, "run_times": {"this_property": ["r²SCAN single point (64 atoms, 16 k-points): 49 s on 4 vCPUs (Intel Xeon).", "r²SCAN single point (64 atoms, 72 k-points): 34 s on 16 vCPUs (Intel Xeon).", "r²SCAN single point with band energies, 3 runs (64 atoms, 16 k-points): from 16 s (bands at 7 k-points) to 37 s (bands at 54 k-points) on 16 vCPUs (Intel Xeon), summing to 75 s.", "r²SCAN+SOC single point with band energies (64 atoms, 16 k-points, with a search for the band edges over many further k-points): 5.1 min on 16 vCPUs (Intel Xeon).", "Together these used 1.9 vCPU-hours."]}}